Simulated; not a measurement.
{"formula": "GaAs", "space_group": "F-43m", "property": "point defect", "of": {"defect": "Ta on Ga's site"}, "method": {"name": "DD-RSH-CAM supercell at one k-point, with the atoms relaxed from where r²SCAN left them after a search in PBEsol, and corrected for its size, with r²SCAN's changes of energy in a larger supercell of 128 atoms", "program": "VASP 6.6.1, with our DFT code for the band gap and the permittivities, and pydefect 0.10.1 for the correction", "known_error": "Only four levels of V to Ni in semiconductors were checked, which were 0.5 eV from measured ones on average and up to 1.2; those tests had no larger supercell, no relaxation in the hybrid and no 4d or 5d guest. This method failed a later check on impurities of many sorts, though it would have passed without the cases in Ge. It missed 6 of 24 measured levels, and we allowed at most a fifth. With each missed one put at a band edge, it was off by 19% of the gap on average, and a guess of mid-gap by 28%. That leaves out 82 more, which it hadn't settled or hadn't been run for. Of the 17 in hosts other than Ge it missed 3, and was off by 14%, against that guess's 25%."}, "notes": ["Each charge's spin was chosen at a k-point that splits degenerate levels, and in PBEsol unless another came close there, so a higher one may be the true one. Only the nearest neighbours are listed, so longer bonds may be left out.", "Spin–orbit coupling is left out, though it is strong in the 5d shell of Ta, so any level or spin that involves that shell is less sure."], "caution": "Some of these results are doubtful; see the notes after them.", "structure": {"cell": {"a": 5.666}, "sites": [["Ga", "4a", 0, 0, 0], ["As", "4c", 0.25, 0.25, 0.25]], "relaxed_in": "r²SCAN", "starting_structure": "a measured one from the Crystallography Open Database"}, "values": {"host_band_gap_eV": 1.53, "stable_charges": [2, 1, 0], "transition_levels": [{"charges": "+2/+1", "above_valence_band_eV": 0.23, "below_conduction_band_eV": 1.3}, {"charges": "+1/0", "above_valence_band_eV": 0.61, "below_conduction_band_eV": 0.91}], "capture_of_a_carrier": {"charge_before": 1, "captures": "electron", "zero_phonon_line_eV": 0.91, "relaxation_energy_eV": 0.12, "mean_phonon_energy_meV": 27, "huang_rhys_factor": 4.4, "classical_barrier_to_nonradiative_capture_eV": 1.35, "emission_peak_if_radiative_eV": 0.8, "emission_width_at_300_K_eV": 0.19}}, "ground_state": {"method": "r²SCAN", "program": "our DFT code", "energy_above_hull_meV_per_atom": 0, "magnetic_order": "none"}, "notes_on_the_results": {"notes": ["Charges from +2 to −4 were calculated, in a supercell of 54 atoms whose images lie 12.0 Å apart. There, at one mean-value k-point, away from Γ, VASP relaxed 28 defect structures with PBEsol, and then, with r²SCAN, the best at each charge that the defect held. A relaxation stops, often at its first step in the second functional, once it is predicted to gain under 4 meV more in the first or 8 meV in the second, and that gain is counted. One that runs out of steps may have up to 50 meV left. The size correction (after Kumagai and Oba) uses a static permittivity of 13.6.", "VASP then relaxed the perfect cell and seven of the defect's structures in DD-RSH-CAM, on the same lattice. The perfect cell's atoms hardly moved. The valence-band top is the perfect cell's highest level, moved by r²SCAN's step from its k-point to the true top, and the gap of 1.5 eV is DD-RSH-CAM's by our DFT code. DD-RSH-CAM's share of exact exchange falls from 100% at short range to 9% at long range, which is the inverse of the crystal's electronic permittivity, and is half way between at 0.4 Å.", "With r²SCAN, VASP also relaxed the states that are stable or nearly so in a larger supercell, of 128 atoms whose images lie 16.0 Å apart, and corrected them likewise. That changed their energies by −0.08 eV at +2, −0.04 eV at +1 and −0.07 eV at 0. DD-RSH-CAM wasn't run in that cell, and its energies at those charges are given the same changes.", "As the Fermi level rises through the gap, the defect's charge goes from +2 to +1, then 0. (+2/+1) lies 0.23 eV above the valence-band top and 1.30 eV below the conduction-band bottom. (+1/0) lies 0.61 eV above the valence-band top and 0.91 eV below the conduction-band bottom. No negative state was found to be stable in the gap (though the crossing (0/−1) lies only 0.37 eV inside the conduction band).", "Counting from the valence-band top, the study from r²SCAN's energies, in HSE06's gap of 1.4 eV, has (+2/+1) at 0.17 eV; (+1/0) at 0.53 eV. That puts (+2/+1) 1.18 eV and (+1/0) 0.82 eV below HSE06's conduction-band bottom.", "At a charge of +2, it has 4 As at 2.47 Å, where Ga had 4 As at 2.45 Å. At a charge of +1, with one unpaired electron and 78% of the atoms' spin on one Ta, it has 4 As at 2.49 Å, where Ga had 4 As at 2.45 Å. At a charge of 0, with two unpaired electrons and 78% of the atoms' spin on one Ta, it has 4 As at 2.50 Å, where Ga had 4 As at 2.45 Å.", "The defect's own relaxation in DD-RSH-CAM gained 0.02 eV at +2, 0.02 eV at +1, 0.02 eV at 0, 0.01 eV at −1, 0.01 eV at −2, 0.15 eV at −3 and 0.02 eV at −4.", "At a charge of +1 the defect can capture an electron from the conduction-band bottom, which frees 0.91 eV. The atoms then move, by 1.4 amu^½ Å in mass-weighted distance, and give 0.12 eV to phonons, so the emission peaks at 0.80 eV. Of that relaxation, 0.02 eV is the correction for the cell's size, mostly for the ions' polarisation beyond it. The motion and its forces are only those within the cell. By the forces that set off that motion, the phonons' mean energy is 27 meV, and so the Huang–Rhys factor is 4.4. That makes the band 0.13 eV wide at half its height in the cold, and 0.19 eV at 300 K. The two states' parabolas cross 1.3 eV up, which is the classical barrier to capture without light. Any error in DD-RSH-CAM's gap passes into these energies. Stiff modes rule the phonons' mean energy, so the Huang–Rhys factor is a lower bound. This isn't the light of a transition within Ta's own d or f shells, which wasn't calculated. This hybrid's light wasn't checked against measurement.", "Where Ta has a partly filled d or f shell, its levels are less sure, since its starting structures and spins come from semilocal functionals, and a hybrid too can misplace such a shell. That near the valence-band top, and at so high a charge, (+2/+1) may not lie in the gap at all, given the error of the correction for the cell's size.", "The functionals r²SCAN, HSE06 and DD-RSH-CAM agree that this defect can turn positive (a donor level), and that it is stable at a charge of +2, +1 and 0. A level counts here however deep it is, and needn't dope the crystal. Of the levels that can be compared, (+1/0) differs most: r²SCAN, HSE06 and DD-RSH-CAM put it 39%, 46% and 40% of the way up their gaps, and differ by 7% of the gap. These results aren't independent: each hybrid starts from r²SCAN's structures and spins and tries no other charge, and r²SCAN takes HSE06's band edges.", "Across a series of dopants on Ga's site in this crystal, r²SCAN, HSE06 and DD-RSH-CAM mostly agree on the trend of the levels that all three give as values. Among 19 dopants, 142 pairs of those levels have the same charges and lie at least 5% of the gap apart in some functional, and all three put 128 of these pairs in the same order. That leaves out any level that one of them doesn't settle, on which they may agree less. On whether a dopant can turn positive, negative, both or neither anywhere in the gap, they agree for 26 of the 29 whose stable charges all three give.", "The remaining notes are on the crystal's structure and ground state.", "At its size, the gap in r²SCAN is typically 20 to 40% too narrow, by our tests, and can be under half the real one."]}, "run_times": {"this_property": ["Our DFT code, r²SCAN DFPT permittivity and Born charges with their ground state (2 atoms, 8×8×8 k-mesh, further k-points of its own for the field's response): 8 s on 4 vCPUs (Intel Xeon).", "Our DFT code, RPA@r²SCAN dielectric matrix at one q-point with its ground state (2 atoms, 2×2×2 k-mesh, 408 empty bands, 150 eV screening cutoff): 3 s on 4 vCPUs (Intel Xeon).", "Our DFT code, DD-RSH-CAM single point (2 atoms, 7×7×7 k-mesh): 7 s on 16 vCPUs (Intel Xeon).", "Our DFT code, DD-RSH-CAM's screened stand-in single point with band energies (2 atoms, 7×7×7 k-mesh, bands at 1 k-point): 9 s on 16 vCPUs (Intel Xeon).", "Our DFT code, r²SCAN single point (2 atoms, 6×6×6 k-mesh): 3 s on 4 vCPUs (AMD EPYC).", "Our DFT code, HSE06 single point with band energies (2 atoms, 7×7×7 k-mesh, bands at 1 k-point): 8 s on 16 vCPUs (AMD EPYC).", "Our DFT code, r²SCAN single point with band energies (2 atoms, 7×7×7 k-mesh, bands at 4 k-points): 4 s on 4 vCPUs (AMD EPYC).", "Our DFT code, r²SCAN DFPT Γ-point phonons, permittivity and Born charges with their ground state (2 atoms, 8×8×8 k-mesh, further k-points of its own for the field's response): 16 s on 4 vCPUs (Intel Xeon).", "pydefect, finite-size charge corrections, 39 runs: 1 to 3 s each on 4 vCPUs (AMD EPYC), summing to 1.7 min.", "Its runs, timed or not, include those on the perfect crystal, and the semilocal search for the defect's structures."]}}